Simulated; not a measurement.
{"formula": "AgZrSnS4", "space_group": "Imma", "property": "Bader charges", "method": {"name": "r²SCAN, with Bader's analysis of the density", "program": "our DFT code", "known_error": "In our tests on over 100 crystals, our DFT code's and VASP's mean charges of an element differed by 0.01 e in the median, and by about 0.3 e at most, in perchlorates, where our DFT code's match a calculation with all the electrons."}, "notes": ["Sites are numbered by element in the order of the structure's list, and are given only where an element's atoms differ by 0.05 e or more.", "A Bader charge is not an oxidation state: in a salt it's usually smaller, and in an alloy it also counts how the atoms share the space.", "Our own script averages the atoms' charges, and gives any maximum of the density on a bond between two like atoms of a non-metal or metalloid to those atoms.", "Electrons between the atoms, as in an electride, count as an atom's unless the density has a maximum there.", "The values leave out spin–orbit coupling."], "structure": {"cell": {"a": 7.548, "b": 7.692, "c": 11.103}, "sites": [["Ag", "4e", 0, 0.25, 0.6284], ["Zr", "4c", 0.25, 0.25, 0.25], ["Sn", "4a", 0, 0, 0], ["S", "8h", 0, 0.0186, 0.2399], ["S", "8i", 0.2441, 0.25, 0.0194]], "relaxed_in": "r²SCAN", "starting_structure": "a calculated one from the Alexandria database"}, "values": {"mean_charges_e": {"Ag": 0.5, "Zr": 2.15, "Sn": 1.45, "S": -1.02}, "charges_of_unlike_sites_e": {"S1": -1.07, "S2": -0.98}, "mean_basin_volumes_Å3": {"Ag": 22.7, "Zr": 12.9, "Sn": 17.2, "S": 27.1}}, "ground_state": {"method": "r²SCAN", "program": "our DFT code", "energy_above_hull_meV_per_atom": 15, "magnetic_order": "none"}, "run_times": {"this_property": ["Our DFT code, r²SCAN single point with Bader charges (14 atoms, 300 k-points): 14 s on 16 vCPUs (AMD EPYC)."]}}